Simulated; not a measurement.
{"formula": "Cs2SnI4Br2", "space_group": "C2/m", "property": "phonon spectrum", "method": {"name": "harmonic phonons by finite displacements in r²SCAN+rVV10", "program": "Our DFT code for the forces and phonopy 4.13 for the interpolation, with our own scripts for the force constants and sums", "known_error": "In our tests of r²SCAN, 11 of 136 crystals with a measured structure had an imaginary mode, and in 7 crystals whose lowest mode was at 20i to 73i cm⁻¹, VASP's lay within 9 cm⁻¹ of it."}, "notes": ["The force constants are from frozen waves at 6 distinct wavevectors, on a superlattice that is at least 16 Å across.", "The LO–TO splitting is from Born charges and ε∞ found by perturbation theory in our DFT code with r²SCAN.", "The optical frequencies at Γ are without the shift of the longitudinal modes.", "The zone's boundary is listed only where a wave doubles the cell.", "The dispersion's lines are in the reciprocal axes of the conventional cell, and run from Γ up to the wave that doubles the primitive cell. A point with * is interpolated, which is least sure for the lowest branches, and can make a real mode imaginary. At ζ = 0 the longitudinal modes have their shift for that direction.", "A negative frequency is an imaginary one.", "Wavevectors q are in the reciprocal axes of the conventional cell.", "The values leave out spin–orbit coupling."], "caution": "Some of these results are doubtful; see the notes after them.", "values": {"has_imaginary_modes": null, "highest_frequency_cm-1": 213, "optical_frequencies_at_gamma_cm-1": [-6, 14, 28, 40, 44, 46, 47, 47, 56, 58, 64, 65, 85, 86, 87, 92, 93, 93, 94, 115, 152, 167, 167, 197], "highest_longitudinal_frequency_at_gamma_cm-1": 213, "frequencies_at_zone_boundary_cm-1": {"q = (0, 0, 1/2)": [15, 23, 26, 29, 34, 38, 44, 45, 48, 50, 53, 57, 57, 61, 70, 80, 82, 85, 87, 88, 98, 103, 117, 153, 159, 173, 202], "q = (1, 0, 1/2)": [17, 21, 23, 26, 36, 38, 41, 47, 49, 54, 54, 55, 58, 60, 71, 80, 82, 85, 87, 87, 97, 103, 117, 153, 159, 172, 203], "q = (1/2, 1/2, 0)": [19, 22, 22, 30, 36, 41, 44, 46, 48, 50, 52, 56, 58, 61, 70, 80, 83, 84, 87, 88, 97, 104, 117, 153, 159, 172, 203], "q = (1/2, 1/2, 1/2)": [23, 26, 29, 32, 33, 40, 43, 46, 49, 52, 56, 57, 62, 63, 68, 74, 81, 86, 88, 90, 91, 108, 118, 153, 165, 167, 196], "q = (1, 0, 0)": [29, 32, 33, 38, 38, 43, 43, 44, 46, 47, 52, 57, 62, 62, 64, 80, 81, 83, 88, 91, 92, 93, 125, 159, 166, 167, 197]}, "dispersion_cm-1": {"(ζ, 0, 0)": {"ζ = 0": [-6, 0, 0, 0, 14, 28, 40, 44, 47, 47, 47, 56, 64, 65, 65, 85, 86, 87, 93, 93, 94, 94, 115, 152, 167, 167, 213], "ζ = 1/2*": [20, 20, 24, 28, 29, 30, 41, 44, 47, 49, 49, 56, 63, 64, 64, 83, 84, 85, 91, 92, 93, 93, 121, 155, 167, 167, 205], "ζ = 1": [29, 32, 33, 38, 38, 43, 43, 44, 46, 47, 52, 57, 62, 62, 64, 80, 81, 83, 88, 91, 92, 93, 125, 159, 166, 167, 197]}, "(0, ζ, 0)": {"ζ = 0": [-6, 0, 0, 0, 14, 28, 44, 47, 47, 47, 48, 56, 58, 64, 65, 85, 86, 87, 92, 93, 94, 95, 115, 152, 167, 183, 197], "ζ = 1/2*": [19, 24, 27, 31, 35, 39, 42, 44, 48, 51, 53, 56, 59, 59, 70, 80, 83, 84, 88, 90, 95, 104, 117, 152, 159, 179, 197], "ζ = 1": [29, 32, 33, 38, 38, 43, 43, 44, 46, 47, 52, 57, 62, 62, 64, 80, 81, 83, 88, 91, 92, 93, 125, 159, 166, 167, 197]}, "(0, 0, ζ)": {"ζ = 0": [-6, 0, 0, 0, 14, 28, 40, 47, 47, 47, 48, 56, 60, 64, 65, 85, 86, 87, 92, 93, 93, 96, 115, 152, 167, 177, 204], "ζ = 1/4*": [10, 13, 18, 22, 30, 32, 42, 45, 46, 48, 51, 58, 60, 62, 67, 84, 84, 86, 90, 90, 97, 98, 116, 152, 163, 175, 203], "ζ = 1/2": [15, 23, 26, 29, 34, 38, 44, 45, 48, 50, 53, 57, 57, 61, 70, 80, 82, 85, 87, 88, 98, 103, 117, 153, 159, 173, 202]}}, "density_of_states": {"bin_width_cm-1": 20, "percent_of_modes": [3, 18, 25, 11, 21, 6, 1, 4, 7, 2, 1], "percent_imaginary": "<0.1"}, "mean_frequency_cm-1": null, "zero_point_energy_meV_per_atom": null, "vibrational_entropy_J_per_K_mol_atoms": null, "isochoric_heat_capacity_J_per_K_mol_atoms": null}, "structure": {"cell": {"a": 13.805, "b": 8.098, "c": 8.124, "beta": 126.07}, "sites": [["Cs", "4i", 0.2497, 0, 0.7597], ["Sn", "2a", 0, 0, 0], ["I", "8j", 0.0076, 0.2497, 0.2567], ["Br", "4i", 0.2372, 0, 0.2238]], "relaxed_in": "r²SCAN+rVV10", "starting_structure": "a calculated one from the Alexandria database"}, "ground_state": {"method": "r²SCAN+rVV10", "program": "our DFT code", "energy_above_hull_meV_per_atom": 9, "magnetic_order": "none"}, "notes_on_the_results": {"notes": ["It isn't settled whether any mode is imaginary. The lowest calculated mode is 6i cm⁻¹ at Γ. That mode's stiffness is within the calculation's noise of zero. It has 49% of its kinetic energy on I, 26% on Br and 24% on Cs. Br moves furthest.", "The sums over the modes don't count as values, since they need every mode to be real, which is in doubt. With every imaginary mode taken as a real one of the same size, the sums over the zone give a mean frequency of 77 cm⁻¹, a zero-point energy of 14.3 meV per atom, and at 298 K an entropy of 54.5 and a heat capacity of 24.6 J/(K·mol of atoms). The lowest gap in the spectrum runs from 125 to 152 cm⁻¹.", "The remaining notes are on the crystal's structure and ground state.", "In r²SCAN+rVV10, a gap as narrow as this crystal's is often half the real one, or less."]}, "run_times": {"this_property": ["Our DFT code, r²SCAN+rVV10 single point, 76 runs: from 19 s (9 atoms, 192 k-points) to 2.0 min (18 atoms, 96 k-points) on 16 vCPUs (Intel Xeon), summing to 83 min.", "Our DFT code, r²SCAN DFPT permittivity and Born charges with their ground state (9 atoms, 5×5×5 k-mesh, further k-points of its own for the field's response): 1.8 min on 16 vCPUs (Intel Xeon).", "phonopy, phonon spectrum and thermal properties from given force constants (9 atoms): 3 s on 4 vCPUs (AMD EPYC).", "phonopy, phonon density of states from given force constants (9 atoms): 2 s on 4 vCPUs (AMD EPYC).", "phonopy, phonon dispersion from given force constants (9 atoms): 2 s on 4 vCPUs (AMD EPYC).", "Together these used 23 vCPU-hours."]}}